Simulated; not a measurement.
{"formula": "ZnAl2Se4", "space_group": "I-42m", "property": "band gap under pressure", "method": {"name": "r²SCAN, from cells of slightly less and more volume with the shape and atoms relaxed, at 0 K", "program": "dft", "known_error": "In our tests of r²SCAN on nine mostly stiff crystals without moments, the gap's dE/d ln V was on average 1.0 eV from the measured one and its dE/dP 7 meV per GPa, though a soft crystal's error per GPa can be many times that."}, "notes": ["The remaining notes are on the crystal's structure and ground state.", "The gap in r²SCAN is typically 20 to 30% too narrow, by our tests."], "caution": "The crystal's structure or ground state is in some doubt; see the notes after the results.", "structure": {"cell": {"a": 5.453, "c": 11.308}, "sites": [["Zn", "2a", 0, 0, 0], ["Al", "4d", 0, 0.5, 0.25], ["Se", "8i", 0.2369, 0.2369, 0.3775]], "relaxed_in": "r²SCAN", "starting_structure": "a calculated one from the Alexandria database"}, "values": {"gap_slope_with_pressure_meV_per_GPa": 84.3, "gap_slope_with_log_volume_eV": -3.89, "least_direct_gap_slope_with_log_volume_eV": -3.89, "hydrostatic_bulk_modulus_GPa": 46.1}, "measured": ["Measured on ZnAl2Se4 (defect chalcopyrite, I-4): bulk modulus 43.7 GPa (second-order Birch-Murnaghan fit, high-pressure X-ray diffraction)."], "ground_state": {"method": "r²SCAN", "program": "dft", "energy_above_hull_meV_per_atom": 9, "band_gap_eV": 2.69, "magnetic_order": "none"}, "notes_on_the_results": {"notes": ["With 2% less and more volume (steps of 0.02 in ln V), and the shape and atoms relaxed, the pressure changes by +0.96 and −0.88 GPa, which is a bulk modulus of 46.1 GPa. Each 1% of volume changes a by 0.29% and c by 0.41%.", "The r²SCAN gap changes by +77 meV when squeezed and by −78 meV when stretched, so dE/d ln V is −3.89 eV and dE/dP is 84.3 meV per GPa.", "The gap stays direct, so the least direct gap has nearly the same slope.", "The remaining notes are on the crystal's structure and ground state.", "The crystal lies 9 meV per atom above another structure of this formula, a measured one (COD 1537366) in space group I-4."]}, "run_times": {"this_property": ["r²SCAN relaxation in a fixed cell, 5 runs (7 atoms, 245 k-points): from 18 s (1 step) to 48 s (4 steps) on 4 vCPUs (Intel Xeon), summing to 2.8 min.", "r²SCAN single point with band energies, 3 runs (7 atoms, 75 k-points, bands at 40 k-points): 20 s each on 4 vCPUs (Intel Xeon), summing to 60 s.", "Together these used 15 vCPU-minutes."]}}